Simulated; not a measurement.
{"formula": "Na3Sr3SbAs2", "space_group": "P-62m", "property": "Mössbauer parameters", "of": {"nucleus": "121Sb"}, "method": {"name": "r²SCAN+rVV10", "program": "dft", "known_error": "In our tests its isomer shifts missed 16 measured ones by 0.5 mm/s on average, and its quadrupole couplings missed 83 measured ones of various elements, three of them Sb's, by 10% in the median."}, "notes": ["The parameters are for atoms at rest. Velocities are for the γ ray of 37.13 keV. The coupling is eQVzz, for the ground level's tabulated quadrupole moment Q of −543 mb (Stone, IAEA, INDC(NDS)-0833, 2021).", "The isomer shift is against InSb, from the density at the nucleus by a straight line that is fitted to the measured shifts of 16 sites. In our tests that line put InSb itself at +0.47 mm/s, and not at zero. How well it ranks similar crystals hasn't been tested.", "Spin–orbit coupling is left out, which can move the gradients at and beside Sb. In our tests it moved some heavy elements' by next to nothing, and Bi's in Bi₂Se₃ by over half.", "The remaining notes are on the crystal's structure and ground state.", "The gap in r²SCAN+rVV10 is typically 20 to 30% too narrow, by our tests."], "structure": {"cell": {"a": 7.908, "c": 4.672}, "sites": [["Na", "3f", 0.2503, 0, 0], ["Sr", "3g", 0.5712, 0, 0.5], ["Sb", "1b", 0, 0, 0.5], ["As", "2c", "1/3", "2/3", 0]], "relaxed_in": "r²SCAN+rVV10", "starting_structure": "a calculated one from the Open Quantum Materials Database"}, "values": {"sites": {"Sb": {"isomer_shift_mm_per_s": 1.48, "quadrupole_coupling_mm_per_s": 5.34, "Vzz_1e21_V_per_m2": -12.2, "asymmetry": 0, "Vzz_axis": "along c"}}}, "ground_state": {"method": "r²SCAN+rVV10", "program": "dft", "energy_above_hull_meV_per_atom": 10, "magnetic_order": "none"}, "notes_on_the_results": {"notes": ["By Löwdin's projections, Sb's valence shell holds 1.57 s and 4.43 p electrons, of which the p orbital along the axis of Vzz holds 1.57 electrons, and the two across it 1.43 each on average. These counts move charge from anions to cations, so they compare only between sites with like neighbours, and to about 0.03 electron. In our tests an imbalance of under 0.2 electron followed the gradient poorly. In a few test crystals an s electron was worth about −19 mm/s of shift, and a p electron +1."]}, "run_times": {"this_property": ["r²SCAN+rVV10 single point with electric field gradients (9 atoms, 200 k-points): 15 s on 4 vCPUs (Intel Xeon).", "r²SCAN+rVV10 single point (9 atoms, 200 k-points): 36 s on 4 vCPUs (Intel Xeon).", "Together these used 3.4 vCPU-minutes."]}}